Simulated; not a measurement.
{"formula": "HoTiGe", "space_group": "P4/nmm", "property": "vacancy", "of": {"defect": "Ti vacancy", "charge": 0}, "method": {"name": "r²SCAN supercell, relaxed in a fixed cell", "program": "our DFT code", "known_error": "In 25 pure metals the vacancy's energy was 0.3 eV from the measured one on average and up to 1.1 eV off; no alloy or metallic compound was checked, and of magnetic compounds only two oxides, whose O vacancies were 0.3 and 0.9 eV too high."}, "notes": ["It is in a ferromagnetic supercell of 48 atoms that repeats every 11.1 Å.", "The 4f electrons of Ho are held in the core, so their moments are left out, and their number can't change beside a vacancy.", "In the compound the chemical potential of Ti is at most its element's, and wherever it is lower, the vacancy costs less by as much.", "The remaining notes are on the crystal's structure and ground state.", "Ho is calculated as trivalent, with its 4f electrons held in the core, so their moment and levels are left out. Its PAW file is pslibrary's, regenerated with an added f projector that was set by agreement with VASP.", "r²SCAN can give a metal moments that are too large, or that the real one lacks, and can choose the wrong order."], "caution": "The crystal's structure or ground state is in some doubt; see the notes after the results.", "values": {"formation_energy_with_its_atom_put_in_its_element_eV": 2.49, "the_same_with_no_atom_moved_eV": 2.61, "element_as": "ω-Ti (space group P6/mmm, lower in r²SCAN than its usual form)", "change_of_net_moment_without_4f_moments_muB": 0.8}, "structure": {"origin_choice": 2, "cell": {"a": 4.024, "c": 7.67}, "sites": [["Ho", "2c", 0.25, 0.25, 0.3476], ["Ti", "2a", 0.75, 0.25, 0], ["Ge", "2c", 0.25, 0.25, 0.7555]], "relaxed_in": "r²SCAN", "starting_structure": "a measured one from the Crystallography Open Database"}, "ground_state": {"method": "r²SCAN", "program": "our DFT code", "energy_above_hull_meV_per_atom": 0, "magnetic_order_without_4f_moments": "ferromagnetic"}, "notes_on_the_results": {"notes": ["Relaxing moves the nearest atoms: 4 Ge by 0.04 Å outwards; 4 Ti by 0.03 Å inwards.", "A learned potential (PET-OMat) gave DFT its first guess, and found no other low minimum by pushing the atoms around this vacancy.", "The remaining notes are on the crystal's structure and ground state.", "Learned potentials relaxed some other structures of this formula and put them higher, and DFT didn't calculate them, so one may still be lower.", "A non-collinear magnetic order, of which none was calculated, is likely to be lower."]}, "run_times": {"this_property": ["The learned potential PET-OMat, relaxations of a supercell with a vacancy (47 atoms, 1 defect position): 23 s on 16 vCPUs (AMD EPYC).", "Our DFT code, r²SCAN relaxation in a fixed cell, 2 runs (16 k-points, spin-polarised): 63 s (48 atoms, 4 steps) and 65 s (47 atoms, 5 steps) on 16 vCPUs (AMD EPYC).", "Our DFT code, r²SCAN single point, 2 runs (6 atoms, spin-polarised): 17 s (128 k-points) and 52 s (1,152 k-points) on 4 vCPUs (AMD EPYC).", "Our DFT code, r²SCAN single point, 2 runs (47 atoms, spin-polarised): 63 s (16 k-points) and 6.2 min (144 k-points) on 16 vCPUs (AMD EPYC).", "Together these used 2.7 vCPU-hours.", "Its runs, timed or not, include those on the perfect crystal, but not any shared ones behind its element's energy."]}}